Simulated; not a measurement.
{"material": "amorphous SiO₂/largely crystalline HfO₂ with an oxide layer of 75% La and 25% P", "family": "dipole layers between amorphous silica and largely crystalline hafnia", "design": {"dopant": "La", "codopant": "P", "share": 25}, "added_cations_1e14_per_cm2": {"La": 5.44, "P": 1.81}, "method": "Learned potentials made this structure. NEP89 quenched the two films, and PET-MAD relaxed them, and then, with every mass set to 25 u, melted the middle of the stack at 5000 K, held it at 3200 K for 4.5 ps, cooled it to 1400 K in 9 ps and then to 100 K, and relaxed it. r²SCAN at 500 eV (PAW, Γ point, dipole correction) then relaxed it for up to 12 steps, towards 0.12 eV/Å. Atoms tagged 0 stayed where the potentials put them, and those tagged 2 moved as one body. The undoped stacks' and crystalline oxides' values were calculated beforehand in the DFT code, with the same PAW files. A threshold shift is the vacuum step of a blank, which is the same stack with a layer of HfO₂, less this stack's. In trials with P alone, no chain of bonds joined the silica to the hafnia in 3 of 16 cells. The shift of such a cell is that of two separate faces with the oxide between them, and not of a bonded gate stack.", "check_against_measurements": "This method missed its check: for six elements, differences between mean shifts were 0.32 V off, where 0.25 was allowed and predicting no change gives 0.44. That supports a large change's direction, and not its size. The other quantities are unchecked. No measured shift was compared for P.", "limits": "There is no silicon channel, gate metal or fixed charge, and the layer was put at the interface by hand. The potentials have no explicit long-range electrostatics. PET-MAD's energies favour large dipoles more than r²SCAN's do, so it probably exaggerates differences between layers. The slab's free faces can set its gap. The melt's height is fixed by an assumed volume for each oxide, which the added thickness mostly repeats.", "note": "This is one small glass. Its step scatters from glass to glass by 0.6 to 1.2 V, depending on the layer, so only the mean of many is a prediction. A state's shares are as the DFT code divides it among the atoms, and another division would give other shares.", "zero_of_the_shifts": "The blank only adds HfO₂ to HfO₂, which should shift nothing, yet its vacuum step lies 0.26 ± 0.05 V from that of the stack with no layer, for an unknown cause. So the zero of these shifts is unsure by about that much, and those from the blank were mostly more negative than the measured ones.", "threshold_shift_of_all_cells_V": {"mean": -0.515, "standard_error": 0.074, "cells": 128, "mean_from_the_stack_with_no_layer": -0.25}, "r2SCAN": {"vacuum_step_hafnia_less_silica_eV": -0.607, "slab_gap_eV": 3.907, "highest_filled_state_shares": {"O": 0.95, "Si": 0.0, "Hf": 0.04, "La": 0.0, "P": 0.0}, "lowest_empty_state_shares": {"O": 0.21, "Si": 0.01, "Hf": 0.02, "La": 0.76, "P": 0.0}, "threshold_shift_V": -0.495, "largest_force_left_eV_per_angstrom": 0.589, "dopants": {"La": {"effective_coordination_number": 4.86, "oxygen_bond_angstrom": 2.387, "share_of_its_oxygens_on_Si": 0.29, "share_of_its_oxygens_on_Hf": 0.52}, "P": {"effective_coordination_number": 3.96, "oxygen_bond_angstrom": 1.541, "share_of_its_oxygens_on_Si": 0.0, "share_of_its_oxygens_on_Hf": 0.62}}, "Si_O_Si_bridges": 45, "oxygens_on_one_Si": 6, "O_O_bonds": 0}, "structure_from_the_learned_potentials": {"cell_angstrom": [10.5, 10.5, 30.0], "elements": "O Si O Si O O Si Si O Si O Si O O O O Si O O O O Si Si O O O Si O O O O O Si O O O O Si O O O O Si O O Si Si Si O O O Si O O Si O O O O O O Si Si O O O O O Si Si Si Si O O O O O Hf O Hf O Hf O O O O Hf O O O Hf O O O Hf Hf O O O O O Hf O O O Hf O O O O O Hf Hf Hf Hf Hf Hf O O Hf O O O O Hf Hf O Hf O O Hf O Hf O O O O Hf Hf Hf O O O O La O O O O La P O La O P O La O O O O O La O La O", "tags": "1100011110000011101010000110011010101000100101000000110010011111111111001212111211112212122112111112212212221221121221222122121222221111221212111111111111111111111111", "positions_angstrom": [[10.155, 9.824, 11.757], [6.755, 1.127, 10.684], [5.775, 4.204, 5.666], [0.482, 7.724, 6.31], [7.397, 4.171, 7.676], [2.933, 3.608, 10.026], [3.898, 0.763, 11.818], [0.749, 8.639, 12.162], [5.947, 5.438, 13.711], [7.151, 4.893, 6.23], [1.87, 5.605, 8.545], [2.647, 4.184, 8.555], [4.549, 8.046, 6.568], [10.038, 4.964, 7.541], [6.937, 2.468, 9.767], [5.688, 6.078, 11.198], [5.723, 7.147, 10.0], [0.224, 9.252, 5.765], [7.249, 7.824, 10.047], [6.677, 8.81, 7.68], [5.393, 1.303, 11.523], [1.114, 0.074, 6.218], [10.056, 5.0, 5.91], [2.691, 8.866, 8.471], [0.391, 0.531, 7.586], [1.4, 4.599, 11.805], [2.758, 3.674, 11.626], [0.072, 7.45, 7.885], [1.223, 1.496, 5.437], [10.234, 5.806, 10.058], [10.157, 2.058, 12.378], [8.544, 4.627, 5.406], [3.086, 8.998, 10.038], [0.797, 4.043, 5.43], [3.866, 4.57, 12.373], [3.434, 2.932, 5.721], [6.76, 10.332, 9.722], [5.918, 7.465, 7.199], [4.088, 4.281, 7.82], [10.306, 6.548, 5.428], [1.228, 8.99, 13.631], [8.363, 1.619, 7.771], [0.286, 5.98, 8.566], [9.429, 4.766, 12.4], [2.669, 10.062, 6.271], [4.851, 5.821, 12.599], [9.507, 0.617, 8.394], [7.537, 9.067, 9.026], [5.611, 6.534, 8.491], [2.092, 7.518, 6.258], [8.942, 9.605, 8.498], [4.738, 3.371, 6.624], [7.983, 0.902, 11.716], [9.874, 1.15, 9.891], [7.131, 2.637, 8.161], [1.788, 3.089, 7.683], [7.165, 5.681, 18.922], [5.706, 2.26, 7.394], [6.842, 6.506, 6.262], [6.27, 8.536, 13.399], [3.304, 0.048, 10.481], [9.718, 3.352, 13.3], [4.665, 8.653, 13.598], [4.498, 8.196, 10.248], [4.279, 8.65, 15.187], [1.865, 8.45, 10.971], [4.034, 10.071, 12.958], [2.967, 2.107, 12.144], [9.59, 0.84, 11.46], [0.11, 5.578, 11.618], [1.808, 2.898, 6.046], [3.081, 8.616, 6.905], [7.765, 8.121, 18.642], [2.071, 9.076, 24.59], [9.0, 0.242, 20.908], [5.572, 9.074, 24.586], [0.292, 8.252, 18.748], [0.344, 6.917, 20.424], [9.093, 5.494, 20.803], [3.822, 2.676, 24.153], [3.828, 5.48, 19.055], [3.898, 1.457, 20.497], [8.882, 1.881, 16.835], [2.096, 8.05, 20.597], [3.824, 4.146, 22.762], [7.324, 4.145, 22.771], [5.609, 4.325, 19.364], [2.08, 6.633, 24.535], [2.093, 0.257, 20.916], [0.321, 4.149, 22.774], [7.321, 2.672, 24.157], [0.339, 0.274, 19.03], [2.181, 2.766, 20.586], [9.071, 6.632, 24.542], [3.905, 7.075, 20.398], [0.35, 1.664, 20.456], [9.292, 7.001, 15.669], [3.639, 8.077, 18.506], [1.965, 5.509, 20.917], [2.075, 3.824, 24.582], [7.326, 1.42, 22.571], [7.278, 7.067, 20.485], [3.83, 6.674, 22.576], [0.314, 1.423, 22.576], [0.387, 5.565, 18.837], [5.574, 5.263, 23.059], [0.319, 9.394, 22.777], [7.324, 6.672, 22.58], [5.598, 8.057, 20.52], [3.82, 9.394, 22.77], [9.07, 3.823, 24.59], [9.064, 4.189, 19.221], [2.008, 4.302, 19.326], [3.823, 7.925, 24.163], [2.068, 9.513, 19.09], [0.321, 7.928, 24.17], [9.072, 5.264, 23.066], [7.232, 3.116, 18.863], [5.573, 1.38, 24.522], [7.322, 7.924, 24.167], [3.82, 1.419, 22.571], [5.642, 0.371, 20.93], [7.324, 9.392, 22.772], [5.573, 6.63, 24.536], [9.215, 9.468, 19.274], [0.32, 2.676, 24.16], [5.504, 2.84, 20.685], [5.573, 0.008, 23.053], [0.324, 6.675, 22.585], [9.07, 9.075, 24.594], [2.07, 0.011, 23.059], [5.569, 3.822, 24.583], [7.99, 6.727, 17.202], [8.734, 4.753, 17.139], [0.319, 3.115, 18.907], [5.621, 5.552, 20.947], [2.07, 1.384, 24.527], [9.07, 0.012, 23.06], [7.258, 1.613, 20.461], [2.075, 5.265, 23.06], [5.093, 4.287, 17.023], [9.068, 1.381, 24.534], [2.564, 4.111, 17.073], [1.811, 6.755, 16.016], [0.414, 4.991, 16.105], [8.314, 3.204, 14.086], [7.746, 0.482, 18.679], [0.042, 7.104, 12.256], [4.031, 2.18, 16.17], [4.389, 10.35, 16.78], [8.11, 0.611, 17.135], [2.165, 9.8, 17.027], [7.196, 3.264, 15.927], [3.712, 0.275, 18.917], [3.883, 3.31, 17.14], [3.952, 2.904, 18.654], [0.621, 8.764, 15.791], [9.033, 2.733, 20.648], [0.404, 3.694, 14.323], [6.496, 6.726, 16.055], [8.955, 9.845, 16.922], [9.129, 8.066, 20.77], [7.674, 6.87, 13.756], [4.055, 7.213, 12.995], [3.961, 6.711, 16.659], [6.766, 0.72, 16.383]]}, "structure_after_r2SCAN": {"cell_angstrom": [10.5, 10.5, 30.0], "elements": "O Si O Si O O Si Si O Si O Si O O O O Si O O O O Si Si O O O Si O O O O O Si O O O O Si O O O O Si O O Si Si Si O O O Si O O Si O O O O O O Si Si O O O O O Si Si Si Si O O O O O Hf O Hf O Hf O O O O Hf O O O Hf O O O Hf Hf O O O O O Hf O O O Hf O O O O O Hf Hf Hf Hf Hf Hf O O Hf O O O O Hf Hf O Hf O O Hf O Hf O O O O Hf Hf Hf O O O O La O O O O La P O La O P O La O O O O O La O La O", "tags": "1100011110000011101010000110011010101000100101000000110010011111111111001212111211112212122112111112212212221221121221222122121222221111221212111111111111111111111111", "positions_angstrom": [[10.205, 9.839, 11.759], [6.762, 1.124, 10.663], [5.775, 4.204, 5.666], [0.482, 7.724, 6.31], [7.397, 4.171, 7.676], [2.894, 3.652, 10.048], [3.923, 0.789, 11.801], [0.812, 8.651, 12.121], [5.756, 5.718, 13.841], [7.151, 4.893, 6.23], [1.87, 5.605, 8.545], [2.647, 4.184, 8.555], [4.549, 8.046, 6.568], [10.038, 4.964, 7.541], [6.982, 2.476, 9.767], [5.693, 6.076, 11.203], [5.741, 7.155, 9.999], [0.224, 9.252, 5.765], [7.275, 7.809, 10.029], [6.677, 8.81, 7.68], [5.389, 1.366, 11.456], [1.114, 0.074, 6.218], [10.056, 5.0, 5.91], [2.691, 8.866, 8.471], [0.391, 0.531, 7.586], [1.371, 4.582, 11.924], [2.755, 3.697, 11.647], [0.072, 7.45, 7.885], [1.223, 1.496, 5.437], [10.27, 5.795, 10.063], [10.11, 2.117, 12.28], [8.544, 4.627, 5.406], [3.106, 9.007, 10.028], [0.797, 4.043, 5.43], [3.845, 4.624, 12.398], [3.434, 2.932, 5.721], [6.738, 10.336, 9.69], [5.918, 7.465, 7.199], [4.088, 4.281, 7.82], [10.306, 6.548, 5.428], [1.434, 9.0, 13.519], [8.363, 1.619, 7.771], [0.286, 5.98, 8.566], [9.359, 4.827, 12.32], [2.669, 10.062, 6.271], [4.787, 5.925, 12.581], [9.507, 0.617, 8.394], [7.537, 9.067, 9.026], [5.611, 6.534, 8.491], [2.092, 7.518, 6.258], [8.942, 9.605, 8.498], [4.738, 3.371, 6.624], [7.985, 0.822, 11.68], [9.89, 1.147, 9.874], [7.131, 2.637, 8.161], [1.788, 3.089, 7.683], [7.971, 5.504, 18.802], [5.706, 2.26, 7.394], [6.842, 6.506, 6.262], [6.378, 8.49, 13.084], [3.282, 0.06, 10.491], [9.445, 3.35, 13.14], [4.797, 8.659, 13.424], [4.54, 8.234, 10.204], [4.622, 8.524, 15.033], [1.862, 8.414, 10.888], [4.152, 10.11, 12.926], [2.979, 2.131, 12.155], [9.591, 0.824, 11.431], [0.118, 5.599, 11.625], [1.808, 2.898, 6.046], [3.081, 8.616, 6.905], [8.644, 7.912, 18.508], [2.934, 8.91, 24.45], [9.839, 0.061, 20.779], [6.434, 8.908, 24.446], [1.158, 8.068, 18.633], [1.21, 6.73, 20.275], [9.945, 5.323, 20.667], [4.684, 2.511, 24.013], [4.68, 5.29, 18.862], [4.755, 1.289, 20.371], [9.761, 1.636, 16.724], [2.971, 7.863, 20.453], [4.687, 3.98, 22.622], [8.186, 3.979, 22.631], [6.445, 4.14, 19.225], [2.942, 6.467, 24.395], [2.94, 0.1, 20.786], [1.183, 3.983, 22.634], [8.183, 2.506, 24.017], [1.179, 0.092, 18.93], [3.032, 2.604, 20.452], [9.933, 6.466, 24.402], [4.765, 6.894, 20.208], [1.212, 1.497, 20.329], [10.129, 6.812, 15.677], [4.492, 7.882, 18.283], [2.828, 5.322, 20.757], [2.937, 3.659, 24.442], [8.188, 1.254, 22.431], [8.122, 6.886, 20.356], [4.692, 6.508, 22.436], [1.176, 1.257, 22.436], [1.235, 5.377, 18.671], [6.436, 5.098, 22.919], [1.181, 9.229, 22.637], [8.187, 6.507, 22.44], [6.449, 7.886, 20.359], [4.682, 9.228, 22.63], [9.932, 3.658, 24.45], [9.907, 3.997, 19.121], [2.859, 4.113, 19.166], [4.685, 7.76, 24.023], [2.912, 9.352, 18.974], [1.184, 7.762, 24.03], [9.934, 5.099, 22.926], [8.092, 2.929, 18.761], [6.435, 1.215, 24.382], [8.184, 7.759, 24.027], [4.683, 1.254, 22.431], [6.507, 0.203, 20.794], [8.186, 9.226, 22.632], [6.435, 6.464, 24.396], [10.077, 9.278, 19.169], [1.182, 2.511, 24.02], [6.342, 2.671, 20.552], [6.435, -0.158, 22.913], [1.186, 6.509, 22.445], [9.932, 8.91, 24.454], [2.932, -0.154, 22.919], [6.431, 3.656, 24.443], [8.751, 6.537, 17.061], [9.495, 4.577, 17.062], [1.159, 2.931, 18.772], [6.452, 5.379, 20.803], [2.932, 1.219, 24.387], [9.932, -0.154, 22.92], [8.115, 1.432, 20.333], [2.937, 5.099, 22.92], [5.962, 3.987, 16.858], [9.93, 1.216, 24.394], [3.419, 3.862, 16.838], [2.564, 6.438, 15.799], [1.09, 4.747, 15.96], [7.955, 3.131, 13.656], [8.593, 0.276, 18.551], [0.069, 7.125, 12.241], [4.879, 1.845, 16.1], [5.242, 10.008, 16.743], [8.988, 0.367, 17.021], [2.95, 9.689, 16.969], [8.081, 3.004, 15.852], [4.592, 0.068, 18.83], [4.718, 3.034, 16.992], [4.746, 2.713, 18.527], [1.457, 8.529, 15.733], [9.891, 2.559, 20.542], [-0.172, 3.604, 14.474], [7.224, 6.658, 15.891], [9.843, 9.615, 16.827], [9.992, 7.881, 20.649], [7.759, 6.842, 13.615], [4.008, 7.342, 12.782], [4.705, 6.361, 16.394], [7.661, 0.444, 16.243]]}, "run_times": ["melt and quench of 2 cells with the learned potential PET-MAD, 64 runs (166 atoms): 2,518 to 6,995 s each on 4 vCPUs (AMD EPYC, Intel Xeon).", "r²SCAN relaxation, 128 runs (166 atoms): 120 to 967 s each on 16 vCPUs (AMD EPYC, Intel Xeon).", "HSE06 single point, 4 runs (166 atoms): 465 to 1,938 s each on 16 vCPUs (AMD EPYC, Intel Xeon)."]}